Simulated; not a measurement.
{"formula": "BiNiSe", "space_group": "P2_13", "property": "surface energy and work function", "of": {"face": "(1 1 0)", "terminations": ["Bi, with Bi at 0.18 Å beneath it as cut", "BiNiSe, with Ni at 0.16 Å beneath it as cut"]}, "method": {"name": "r²SCAN on a slab", "program": "dft", "known_error": "In our r²SCAN tests, work functions were 0.2 eV too low on average and up to 0.7 (37 faces of 16 crystals), and five elements' mean surface energies within 21% of measurement; compounds' are untested."}, "notes": ["The slab has no spin, so any moment that Ni would take up at the face is left out.", "The surface stress is rough: in our test on one face of a metal, it went from 0.8 to 1.9 N/m with the mesh and the thickness.", "The cut breaks 9.1 Bi–Ni (2.66 Å), 3.7 Ni–Se (2.49 Å) and 1.8 Bi–Se (2.80 Å) bonds per nm², besides 9.1 Bi–Se (3.39 Å) contacts, for the two new faces together.", "The slab's two sides differ, so its energy and stress are their means, and any pair of numbers is in the order of the terminations.", "The slab is bare and stoichiometric. A learned potential (PET-OMat) chose its cut and starting positions, from which r²SCAN relaxed it, with its middle held. A reconstruction may have been missed, and no other thickness was tried.", "The values leave out spin–orbit coupling."], "caution": "Some of these results are doubtful; see the notes after them.", "structure": {"cell": {"a": 6.219}, "sites": [["Bi", "4a", 0.1149, 0.1149, 0.1149], ["Ni", "4a", 0.7676, 0.7676, 0.7676], ["Se", "4a", 0.3746, 0.3746, 0.3746]], "relaxed_in": "r²SCAN", "starting_structure": "a calculated one from the Materials Project", "slab": {"atoms": 36, "thickness_A": 13.2, "surface_cell": {"a": 6.22, "b": 8.8, "gamma": 90.0}}}, "values": {"mean_surface_energy_J_per_m2": 0.6, "work_function_eV": [4.12, 4.75], "mean_tensile_surface_stress_averaged_over_directions_N_per_m": 0.2, "outer_atoms_move_out_from_slab_middle_A": [{"Bi": 0.08}, {"Bi": -0.05, "Ni": -1.14, "Se": -0.31}]}, "ground_state": {"method": "r²SCAN", "program": "dft", "energy_above_hull_meV_per_atom": 15, "magnetic_order": "none"}, "notes_on_the_results": {"notes": ["Relaxing forms new Bi–Ni bonds of 2.59 Å in place of severed ones.", "It moves Ni atoms by up to 1.4 Å, so the values are of a face that has rearranged, and may no longer end as it was cut.", "Another cut of this face gives 0.66 J/m²."]}, "run_times": {"this_property": ["The learned potential PET-OMat, first guess at the structure, which DFT may not use (12 atoms): 9 s on 4 vCPUs (AMD EPYC).", "The learned potential PET-OMat, screening and relaxations of candidate slabs, 3 runs (at most 112 atoms): from 54 s (1 face) to 3.6 min (7 faces) on 16 vCPUs, summing to 5.8 min.", "r²SCAN relaxation in a fixed cell, 4 runs (cell with vacuum): from 50 s (24 atoms, 36 k-points, 5 steps) to 2.5 min (36 atoms, 30 k-points, 7 steps) on 16 vCPUs, summing to 7.3 min.", "r²SCAN single point, 6 runs: from 25 s (12 atoms, 891 k-points) to 2.4 min (36 atoms, 63 k-points, cell with vacuum) on 16 vCPUs (AMD EPYC), summing to 7.8 min.", "r²SCAN single point (12 atoms, 864 k-points): 84 s on 4 vCPUs (AMD EPYC 9R05).", "Together these used 5.7 vCPU-hours.", "These runs were for 4 cuts of its faces together."]}}